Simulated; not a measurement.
{"formula": "TiN", "space_group": "Fm-3m", "property": "a first look at the mean thermal expansion and, from orthorhombic up, each axis's", "method": {"name": "quasi-harmonic phonons in a learned potential, starting from the crystal as relaxed in r²SCAN", "program": "the learned potential PET-OMat", "settings": {"potential": "PET-OMat"}, "run_in": "PET-OMat", "by_quantity": ["bulk modulus: PET-OMat, Reuss's bound at 300 K, on a structure that the potential relaxed and DFT didn't", "Grüneisen parameter, linear thermal expansion: PET-OMat, quasi-harmonic to first order, on a structure that the potential relaxed and DFT didn't, at 300 K", "heat capacity: PET-OMat, quasi-harmonic to first order, at constant pressure, on a structure that the potential relaxed and DFT didn't, at 300 K", "mean linear thermal expansion: PET-OMat, quasi-harmonic to first order, on a structure that the potential relaxed and DFT didn't"], "in_general": "The potential, not DFT, relaxes the crystal, whose phonons are calculated with it pulled and pushed. Grüneisen's relation gives the expansion, at the volume of 0 K. A potential's phonons can change erratically with strain. Which axis expands most is often wrong. The potential gives the forces and stresses. Our own scripts relax the crystal and take its compliance and force constants by finite differences, phonopy interpolates those, and the scripts sum over the modes.", "caveats": ["This first-order formula was chosen here over the full quasi-harmonic one because it matched measured expansions better, and this crystal may have been among those compared."]}, "notes": ["Thermal expansion, quasi-harmonic to first order, in the learned potential PET-OMat, which learned PBE. The potential itself relaxed the crystal, to 9.62 Å³ per atom, and every value here is for that structure, which DFT didn't relax. The phonons are on a dense mesh, with the crystal pulled and pushed a little. It leaves out electrons, spins, defects, melting and other changes of phase, and any anharmonicity beyond the modes' shift with strain."], "structure": {"cell": {"a": 4.232}, "sites": [["Ti", "4a", 0, 0, 0], ["N", "4b", 0.5, 0.5, 0.5]], "relaxed_in": "r²SCAN", "starting_structure": "a measured one from the Crystallography Open Database"}, "values": {"mean_linear_thermal_expansion_at_300_K_by_a_learned_potential_in_10⁻⁶/K": 8.7, "mean_linear_thermal_expansion_from_300_to_1000_K_by_a_learned_potential_in_10⁻⁶/K": 10.3, "mean_Grüneisen_parameter_at_300_K_by_a_learned_potential": 2.12, "thermal_pressure_coefficient_at_300_K_by_a_learned_potential_in_MPa/K": 6.94, "Reuss_bulk_modulus_at_300_K_by_a_learned_potential_in_GPa": "262.8 (and 271.1 at 0 K without vibrations)", "heat_capacity_at_constant_pressure_at_300_K_by_a_learned_potential_in_J/(K·mol_of_atoms)": 19.4, "thermal_expansion_along_a_at_300_K_by_a_learned_potential_in_10⁻⁶/K": 8.7, "thermal_expansion_along_b_at_300_K_by_a_learned_potential_in_10⁻⁶/K": 8.7, "thermal_expansion_along_c_at_300_K_by_a_learned_potential_in_10⁻⁶/K": 8.7}, "notes_on_the_results": {"notes": ["At 300 K the mean linear coefficient is 8.7 × 10⁻⁶/K. The mean coefficient is 3.4 at 100 K, 6.9 at 200 K, 9.6 at 400 K, 10.1 at 500 K, 10.5 at 700 K, 10.8 at 1000 K and 10.9 at 1300 K, and averages 10.3 from 300 to 1000 K. The modes and the stiffness are kept as at 0 K, so a real crystal's coefficient usually rises further when hot.", "At 300 K the coefficient is the mean Grüneisen parameter, 2.12, times the heat capacity, 3.26 J/(K cm³), over three times the bulk modulus, 265.7 GPa by Reuss's bound, all at the volume that zero-point motion gives at 0 K. The first two multiply to the thermal pressure coefficient, by which the pressure rises at fixed volume: 6.94 MPa/K.", "The lower half of the modes, at 212 cm⁻¹ on average and with 95% of their kinetic energy on Ti, have a Grüneisen parameter of 2.32, and add 5.7 × 10⁻⁶/K to the mean coefficient. For the upper half (517 cm⁻¹, 95% on N) those are 1.84 and 3.0.", "Zero-point motion changes the static crystal's volume by +0.81%, and warming to 300 K by a further +0.43%. That takes the bulk modulus from the static crystal's 271.1 GPa to 262.8. The heat capacity at 300 K is 19.1 J/(K·mol of atoms) at constant volume, and 19.4 at constant pressure."]}, "run_times": {"this_calculation": ["The learned potential PET-OMat, relaxation (2 atoms): 7 s on 4 vCPUs (AMD EPYC).", "The learned potential PET-OMat, relaxation, and quasi-harmonic phonons in supercells (2-atom unit cell): 23 s on 4 vCPUs (AMD EPYC).", "Together these used 2.0 vCPU-minutes."]}}